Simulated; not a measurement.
{"series": "A free film of a compound in the phase rock salt (Fm-3m) with (110) faces, 7 layers of cations thick, at its crystal's own lattice, bare", "what_changes": "the compound", "about": "These values are gathered from the members' own records, and the series may have further members that aren't given here. A pair of members is compared in the methods that have both. The methods disagree on it if two put it in opposite orders, each by more than any stated margin, and it's otherwise too close to tell if one is within that margin. Signs are counted likewise. A percentage is null where the mean size is within the margin. Agreement between methods doesn't show that they're right.", "quantities": [{"quantity": "the mean surface energy of its two faces, in J/m²", "methods_and_checks": ["Single points, in VASP unless another code is named, on r²SCAN+rVV10 structures that the learned potential PET-MAD searched, at 0 K with static nuclei. One-shot HSE06 is HSE06's energy and levels on r²SCAN+rVV10's orbitals, without self-consistency. r²SCAN+rVV10's bare surface energies, as means over Wulff shapes, against 17 measured on oxides, nearly all by calorimetry on powders: 28% off on average (our mark is 25%), and 7 are too large in size; the changes between them are 79% off (mark 50%), and 37 of 49 go the right way. This missed our marks. The measurements disagree too: monoclinic ZrO2 has 3.45 J/m² by its heat of solution (Radha et al., 2009), and 1.93 by that of adsorbing water (Drazin and Castro, 2015). r²SCAN+rVV10's shifts of the outer atoms, against 18 from diffraction on TiO2, Al2O3, MgO and ZnO: 64% off on average (our mark is 40%), and 12 are too large in size; 16 of 18 have the right sign. This missed our marks. A search with twice the effort, from another seed, found a lower form, by over 0.02 J/m², in 0 of 40 bare films that keep their phase. The largest gain was 0.00 J/m², or 0% of their mean surface energy. The records give the forms so found, but a film with no such start may have missed as much."], "members": [{"member": "AlN", "r²SCAN+rVV10": 3.829, "r²SCAN": 3.565, "PBEsol": 3.441, "LDA": 3.607, "one-shot HSE06": 3.545, "HSE06": 3.538}, {"member": "GaN", "note": "A film that we count as having left this phase is 1.72 J/m² lower in r²SCAN+rVV10. The gap of the film is only 0.09 eV in r²SCAN+rVV10, so electrons may have moved between its faces or into empty states. Its k-mesh is then too coarse, so its energies and the vacuum's step are unsure, and no band edge is given. Any faces with which it leaves its phase are passed over, so its faces needn't be those that it has at other thicknesses.", "r²SCAN+rVV10": 2.393, "r²SCAN": 2.082, "PBEsol": 1.957, "LDA": 2.141, "one-shot HSE06": 2.112, "HSE06": 2.099}, {"member": "ZnO", "note": "A film that we count as having left this phase is 0.03 J/m² lower in r²SCAN+rVV10.", "r²SCAN+rVV10": 2.028, "r²SCAN": 1.77, "PBEsol": 1.62, "LDA": 1.842, "one-shot HSE06": 1.645, "HSE06": 1.628}, {"member": "MgO", "r²SCAN+rVV10": 2.706, "r²SCAN": 2.523, "PBEsol": 2.37, "LDA": 2.551, "one-shot HSE06": 2.415, "HSE06": 2.408}], "agreement": {"margin": 0.02, "all methods": {"on_each_member's_sign": {"agree": 4, "disagree": 0}, "on_each_pair's_order": {"agree": 6, "disagree": 0}}, "r²SCAN against r²SCAN+rVV10": {"on_each_member's_sign": {"agree": 4, "disagree": 0}, "on_each_pair's_order": {"agree": 6, "disagree": 0}, "mean_difference": -0.254, "mean_absolute_difference_as_percent_of_the_mean_size": 9.3, "mean_absolute_difference_in_changes_between_members_as_percent_of_their_mean_size": 6.8}, "PBEsol against r²SCAN+rVV10": {"on_each_member's_sign": {"agree": 4, "disagree": 0}, "on_each_pair's_order": {"agree": 6, "disagree": 0}, "mean_difference": -0.392, "mean_absolute_difference_as_percent_of_the_mean_size": 14.3, "mean_absolute_difference_in_changes_between_members_as_percent_of_their_mean_size": 5.6}, "LDA against r²SCAN+rVV10": {"on_each_member's_sign": {"agree": 4, "disagree": 0}, "on_each_pair's_order": {"agree": 6, "disagree": 0}, "mean_difference": -0.204, "mean_absolute_difference_as_percent_of_the_mean_size": 7.4, "mean_absolute_difference_in_changes_between_members_as_percent_of_their_mean_size": 5.7}, "one-shot HSE06 against r²SCAN+rVV10": {"on_each_member's_sign": {"agree": 4, "disagree": 0}, "on_each_pair's_order": {"agree": 6, "disagree": 0}, "mean_difference": -0.31, "mean_absolute_difference_as_percent_of_the_mean_size": 11.3, "mean_absolute_difference_in_changes_between_members_as_percent_of_their_mean_size": 5.5}, "HSE06 against r²SCAN+rVV10": {"on_each_member's_sign": {"agree": 4, "disagree": 0}, "on_each_pair's_order": {"agree": 6, "disagree": 0}, "mean_difference": -0.321, "mean_absolute_difference_as_percent_of_the_mean_size": 11.7, "mean_absolute_difference_in_changes_between_members_as_percent_of_their_mean_size": 5.8}}}, {"quantity": "the film's energy over the compound's usual crystal, in meV per cation", "methods_and_checks": ["Single points, in VASP unless another code is named, on r²SCAN+rVV10 structures that the learned potential PET-MAD searched, at 0 K with static nuclei. One-shot HSE06 is HSE06's energy and levels on r²SCAN+rVV10's orbitals, without self-consistency. r²SCAN+rVV10's bare surface energies, as means over Wulff shapes, against 17 measured on oxides, nearly all by calorimetry on powders: 28% off on average (our mark is 25%), and 7 are too large in size; the changes between them are 79% off (mark 50%), and 37 of 49 go the right way. This missed our marks. The measurements disagree too: monoclinic ZrO2 has 3.45 J/m² by its heat of solution (Radha et al., 2009), and 1.93 by that of adsorbing water (Drazin and Castro, 2015). r²SCAN+rVV10's shifts of the outer atoms, against 18 from diffraction on TiO2, Al2O3, MgO and ZnO: 64% off on average (our mark is 40%), and 12 are too large in size; 16 of 18 have the right sign. This missed our marks. A search with twice the effort, from another seed, found a lower form, by over 0.02 J/m², in 0 of 40 bare films that keep their phase. The largest gain was 0.00 J/m², or 0% of their mean surface energy. The records give the forms so found, but a film with no such start may have missed as much."], "members": [{"member": "AlN", "r²SCAN+rVV10": 1073.3, "r²SCAN": 1061.1, "PBEsol": 911.8, "LDA": 926.7, "one-shot HSE06": 1040.4, "HSE06": 1037.8}, {"member": "GaN", "note": "A film that we count as having left this phase is 1.72 J/m² lower in r²SCAN+rVV10. The gap of the film is only 0.09 eV in r²SCAN+rVV10, so electrons may have moved between its faces or into empty states. Its k-mesh is then too coarse, so its energies and the vacuum's step are unsure, and no band edge is given. Any faces with which it leaves its phase are passed over, so its faces needn't be those that it has at other thicknesses.", "r²SCAN+rVV10": 1404.6, "r²SCAN": 1396.6, "PBEsol": 1312.2, "LDA": 1352.9, "one-shot HSE06": 1445.5, "HSE06": 1438.6}, {"member": "ZnO", "note": "A film that we count as having left this phase is 0.03 J/m² lower in r²SCAN+rVV10.", "r²SCAN+rVV10": 611.9, "r²SCAN": 608.2, "PBEsol": 597.1, "LDA": 638.0, "one-shot HSE06": 632.9, "HSE06": 637.8}, {"member": "MgO", "r²SCAN+rVV10": 598.1, "r²SCAN": 557.8, "PBEsol": 523.9, "LDA": 563.9, "one-shot HSE06": 533.8, "HSE06": 532.3}], "agreement": {"margin": 3.0, "all methods": {"on_each_member's_sign": {"agree": 4, "disagree": 0}, "on_each_pair's_order": {"agree": 6, "disagree": 0}}, "r²SCAN against r²SCAN+rVV10": {"on_each_member's_sign": {"agree": 4, "disagree": 0}, "on_each_pair's_order": {"agree": 6, "disagree": 0}, "mean_difference": -16.1, "mean_absolute_difference_as_percent_of_the_mean_size": 1.7, "mean_absolute_difference_in_changes_between_members_as_percent_of_their_mean_size": 4.0}, "PBEsol against r²SCAN+rVV10": {"on_each_member's_sign": {"agree": 4, "disagree": 0}, "on_each_pair's_order": {"agree": 6, "disagree": 0}, "mean_difference": -85.7, "mean_absolute_difference_as_percent_of_the_mean_size": 9.3, "mean_absolute_difference_in_changes_between_members_as_percent_of_their_mean_size": 15.9}, "LDA against r²SCAN+rVV10": {"on_each_member's_sign": {"agree": 4, "disagree": 0}, "on_each_pair's_order": {"agree": 6, "disagree": 0}, "mean_difference": -51.6, "mean_absolute_difference_as_percent_of_the_mean_size": 7.0, "mean_absolute_difference_in_changes_between_members_as_percent_of_their_mean_size": 18.6}, "one-shot HSE06 against r²SCAN+rVV10": {"on_each_member's_sign": {"agree": 4, "disagree": 0}, "on_each_pair's_order": {"agree": 6, "disagree": 0}, "mean_difference": -8.82, "mean_absolute_difference_as_percent_of_the_mean_size": 4.3, "mean_absolute_difference_in_changes_between_members_as_percent_of_their_mean_size": 12.8}, "HSE06 against r²SCAN+rVV10": {"on_each_member's_sign": {"agree": 4, "disagree": 0}, "on_each_pair's_order": {"agree": 6, "disagree": 0}, "mean_difference": -10.4, "mean_absolute_difference_as_percent_of_the_mean_size": 4.4, "mean_absolute_difference_in_changes_between_members_as_percent_of_their_mean_size": 12.5}}}, {"quantity": "the film's gap, in eV", "methods_and_checks": ["Single points, in VASP unless another code is named, on r²SCAN+rVV10 structures that the learned potential PET-MAD searched, at 0 K with static nuclei. One-shot HSE06 is HSE06's energy and levels on r²SCAN+rVV10's orbitals, without self-consistency. The crystals' ionisation energies in HSE06, one-shot or self-consistent, against 9 from photoemission on oxides and GaN: 7% off on average (our mark is 10%), and 3 are too large in size; the changes between them are 71% off (mark 50%), and 24 of 27 go the right way. This missed our marks. A search with twice the effort, from another seed, found a lower form, by over 0.02 J/m², in 0 of 40 bare films that keep their phase. The largest gain was 0.00 J/m², or 0% of their mean surface energy. The records give the forms so found, but a film with no such start may have missed as much. One-shot gaps are wider than self-consistent ones by 10% in TiO2, 32% in CeO2, and within 5% of them in our other compounds that had both."], "members": [{"member": "AlN", "r²SCAN+rVV10": 1.5, "one-shot HSE06": 2.29, "HSE06": 2.27}, {"member": "GaN", "note": "A film that we count as having left this phase is 1.72 J/m² lower in r²SCAN+rVV10. The gap of the film is only 0.09 eV in r²SCAN+rVV10, so electrons may have moved between its faces or into empty states. Its k-mesh is then too coarse, so its energies and the vacuum's step are unsure, and no band edge is given. Any faces with which it leaves its phase are passed over, so its faces needn't be those that it has at other thicknesses."}, {"member": "ZnO", "note": "A film that we count as having left this phase is 0.03 J/m² lower in r²SCAN+rVV10.", "r²SCAN+rVV10": 0.34, "one-shot HSE06": 1.59, "HSE06": 1.47}, {"member": "MgO", "r²SCAN+rVV10": 2.61, "one-shot HSE06": 3.54, "HSE06": 3.49}], "agreement": {"margin": 0.05, "all methods": {"on_each_member's_sign": {"agree": 3, "disagree": 0}, "on_each_pair's_order": {"agree": 3, "disagree": 0}}, "one-shot HSE06 against r²SCAN+rVV10": {"on_each_member's_sign": {"agree": 3, "disagree": 0}, "on_each_pair's_order": {"agree": 3, "disagree": 0}, "mean_difference": 0.99, "mean_absolute_difference_as_percent_of_the_mean_size": 66.7, "mean_absolute_difference_in_changes_between_members_as_percent_of_their_mean_size": 20.3}, "HSE06 against r²SCAN+rVV10": {"on_each_member's_sign": {"agree": 3, "disagree": 0}, "on_each_pair's_order": {"agree": 3, "disagree": 0}, "mean_difference": 0.927, "mean_absolute_difference_as_percent_of_the_mean_size": 62.5, "mean_absolute_difference_in_changes_between_members_as_percent_of_their_mean_size": 15.9}}}, {"quantity": "the crystal's ionisation energy through the film's faces, as their mean, in eV", "methods_and_checks": ["Single points, in VASP unless another code is named, on r²SCAN+rVV10 structures that the learned potential PET-MAD searched, at 0 K with static nuclei. One-shot HSE06 is HSE06's energy and levels on r²SCAN+rVV10's orbitals, without self-consistency. The crystals' ionisation energies in HSE06, one-shot or self-consistent, against 9 from photoemission on oxides and GaN: 7% off on average (our mark is 10%), and 3 are too large in size; the changes between them are 71% off (mark 50%), and 24 of 27 go the right way. This missed our marks. A search with twice the effort, from another seed, found a lower form, by over 0.02 J/m², in 0 of 40 bare films that keep their phase. The largest gain was 0.00 J/m², or 0% of their mean surface energy. The records give the forms so found, but a film with no such start may have missed as much. One-shot gaps are wider than self-consistent ones by 10% in TiO2, 32% in CeO2, and within 5% of them in our other compounds that had both."], "members": [{"member": "AlN", "r²SCAN+rVV10": 5.63, "one-shot HSE06": 6.19, "HSE06": 5.95}, {"member": "GaN", "note": "A film that we count as having left this phase is 1.72 J/m² lower in r²SCAN+rVV10. The gap of the film is only 0.09 eV in r²SCAN+rVV10, so electrons may have moved between its faces or into empty states. Its k-mesh is then too coarse, so its energies and the vacuum's step are unsure, and no band edge is given. Any faces with which it leaves its phase are passed over, so its faces needn't be those that it has at other thicknesses."}, {"member": "ZnO", "note": "A film that we count as having left this phase is 0.03 J/m² lower in r²SCAN+rVV10.", "r²SCAN+rVV10": 5.72, "one-shot HSE06": 6.73, "HSE06": 6.28}, {"member": "MgO", "r²SCAN+rVV10": 5.9, "one-shot HSE06": 6.68, "HSE06": 6.46}], "agreement": {"margin": 0.05, "all methods": {"on_each_member's_sign": {"agree": 3, "disagree": 0}, "on_each_pair's_order": {"agree": 2, "disagree": 0, "too_close_to_tell": 1}}, "one-shot HSE06 against r²SCAN+rVV10": {"on_each_member's_sign": {"agree": 3, "disagree": 0}, "on_each_pair's_order": {"agree": 2, "disagree": 0, "too_close_to_tell": 1}, "mean_difference": 0.783, "mean_absolute_difference_as_percent_of_the_mean_size": 13.6, "mean_absolute_difference_in_changes_between_members_as_percent_of_their_mean_size": 166.7}, "HSE06 against r²SCAN+rVV10": {"on_each_member's_sign": {"agree": 3, "disagree": 0}, "on_each_pair's_order": {"agree": 3, "disagree": 0}, "mean_difference": 0.48, "mean_absolute_difference_as_percent_of_the_mean_size": 8.3, "mean_absolute_difference_in_changes_between_members_as_percent_of_their_mean_size": 88.9}}}, {"quantity": "the mean surface stress, in N/m", "methods_and_checks": ["Single points, in VASP unless another code is named, on r²SCAN+rVV10 structures that the learned potential PET-MAD searched, at 0 K with static nuclei. One-shot HSE06 is HSE06's energy and levels on r²SCAN+rVV10's orbitals, without self-consistency. It hasn't been checked against measurements. A search with twice the effort, from another seed, found a lower form, by over 0.02 J/m², in 0 of 40 bare films that keep their phase. The largest gain was 0.00 J/m², or 0% of their mean surface energy. The records give the forms so found, but a film with no such start may have missed as much."], "members": [{"member": "AlN", "r²SCAN+rVV10": 1.32}, {"member": "GaN", "note": "A film that we count as having left this phase is 1.72 J/m² lower in r²SCAN+rVV10. The gap of the film is only 0.09 eV in r²SCAN+rVV10, so electrons may have moved between its faces or into empty states. Its k-mesh is then too coarse, so its energies and the vacuum's step are unsure, and no band edge is given. Any faces with which it leaves its phase are passed over, so its faces needn't be those that it has at other thicknesses.", "r²SCAN+rVV10": 1.37}, {"member": "ZnO", "note": "A film that we count as having left this phase is 0.03 J/m² lower in r²SCAN+rVV10.", "r²SCAN+rVV10": 2.28}, {"member": "MgO", "r²SCAN+rVV10": 1.08}]}]}